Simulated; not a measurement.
{"formula": "NaRuIrP2", "space_group": "I-4m2", "property": "band gap", "method": {"name": "HSE06, without phonons or spin–orbit coupling, but for the values that name the coupling", "program": "dft", "known_error": "In our tests HSE06 closed several narrow gaps, of up to 0.3 eV, and an optical one of 0.75 eV. A zero can also be false where the real crystal has a lower symmetry."}, "values": {"band_gap_eV": 0.0, "band_gap_with_spin_orbit_eV": 0.0}, "structure": {"cell": {"a": 4.008, "c": 9.766}, "sites": [["Na", "2a", 0, 0, 0], ["Ru", "2c", 0, 0.5, 0.25], ["Ir", "2d", 0, 0.5, 0.75], ["P", "4e", 0, 0, 0.3716]], "relaxed_in": "r²SCAN", "starting_structure": "a calculated one from the Alexandria database"}, "ground_state": {"method": "r²SCAN", "program": "dft", "energy_above_hull_meV_per_atom": 0, "band_gap_eV": 0.0, "band_gap_with_spin_orbit_eV": 0.0, "magnetic_order": "none"}, "notes_on_the_results": {"notes": ["When HSE06 is made self-consistent with spin–orbit coupling, there is still no gap."]}, "run_times": {"this_property": ["HSE06 single point with band energies (5 atoms, 243 k-points, bands at 6 k-points): 22 s on 16 vCPUs (Intel Xeon).", "r²SCAN+SOC single point with band energies (5 atoms, 400 k-points, with a search for the band edges over many further k-points): 20 s on 16 vCPUs (Intel Xeon).", "HSE06+SOC single point with band energies (5 atoms, 243 k-points, bands at 4 k-points): 2.6 min on 16 vCPUs (Intel Xeon).", "Together these used 53 vCPU-minutes."]}}